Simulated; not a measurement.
{"formula": "LaIr2GaSi", "space_group": "P4/nmm", "property": "surface energy and work function", "of": {"face": "(1 1 2)", "termination": "Si, with Ir at 0.12 Å beneath it as cut"}, "method": {"name": "r²SCAN on a slab", "program": "dft", "known_error": "In our r²SCAN tests, work functions were 0.2 eV too low on average and up to 0.7 (37 faces of 16 crystals), and five elements' mean surface energies within 21% of measurement; compounds' are untested."}, "notes": ["The surface stress is rough: in our test on one face of a metal, it went from 0.8 to 1.9 N/m with the mesh and the thickness.", "The cut breaks 11.3 La–Ir (3.14 to 3.34 Å), 5.7 Ir–Ga (2.58 Å), 5.7 Ir–Si (2.44 Å), 5.7 La–Ga (3.32 Å), 5.7 La–Si (3.25 Å), 2.8 Ga–Ga (2.96 Å) and 2.8 Ir–Ir (2.96 Å) bonds per nm², for the two new faces together.", "The slab is bare and stoichiometric. A learned potential (PET-OMat) chose its cut and starting positions, from which r²SCAN relaxed it, with its middle held. A reconstruction may have been missed, and no other thickness was tried.", "The values leave out spin–orbit coupling."], "structure": {"origin_choice": 2, "cell": {"a": 4.181, "c": 10.367}, "sites": [["La", "2c", 0.25, 0.25, 0.2513], ["Ir", "2a", 0.75, 0.25, 0], ["Ir", "2c", 0.25, 0.25, 0.6452], ["Ga", "2b", 0.75, 0.25, 0.5], ["Si", "2c", 0.25, 0.25, 0.879]], "relaxed_in": "r²SCAN", "starting_structure": "a calculated one from the Open Quantum Materials Database", "slab": {"atoms": 40, "thickness_A": 10.3, "surface_cell": {"a": 5.91, "b": 11.93, "gamma": 90.0}}}, "values": {"surface_energy_J_per_m2": 1.4, "work_function_eV": 3.85, "tensile_surface_stress_averaged_over_directions_N_per_m": 1.7, "outer_atoms_move_out_from_slab_middle_A": {"Si": -0.11}}, "ground_state": {"method": "r²SCAN", "program": "dft", "energy_above_hull_meV_per_atom": 0, "magnetic_order": "none"}, "run_times": {"this_property": ["The learned potential PET-OMat, first guess at the structure, which DFT may not use (10 atoms): 8 s on 4 vCPUs (Intel Xeon).", "The learned potential PET-OMat, screening and relaxations of candidate slabs, 3 runs (at most 112 atoms): from 44 s (1 face) to 3.8 min (13 faces) on 16 vCPUs (AMD EPYC), summing to 5.5 min.", "r²SCAN relaxation in a fixed cell, 4 runs (cell with vacuum): from 34 s (20 atoms, 81 k-points, 5 steps) to 96 s (40 atoms, 28 k-points, 5 steps) on 16 vCPUs (Intel Xeon), summing to 4.5 min.", "r²SCAN single point, 8 runs: from 15 s (10 atoms, 1,183 k-points) to 1.9 min (40 atoms, 50 k-points, cell with vacuum) on 16 vCPUs (Intel Xeon), summing to 6.8 min.", "Together these used 4.5 vCPU-hours.", "These runs were for 4 cuts of its faces together."]}}